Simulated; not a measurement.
{"material": "amorphous SiO₂/largely crystalline HfO₂ with an oxide layer of 50% Ba and 50% Tl, at 10.9×10¹⁴ cations/cm²", "family": "thinner and thicker dipole layers between amorphous silica and largely crystalline hafnia", "design": {"dopant": "Tl", "codopant": "Ba", "share": 50, "cations": 12}, "added_cations_1e14_per_cm2": {"Ba": 5.44, "Tl": 5.44}, "method": "Learned potentials made this structure. NEP89 quenched the two films, and PET-MAD relaxed them, and then, with every mass set to 25 u, melted the middle of the stack at 5000 K, held it at 3200 K for 4.5 ps, cooled it to 1400 K in 9 ps and then to 100 K, and relaxed it. r²SCAN at 500 eV (PAW, Γ point, dipole correction) then relaxed it for up to 12 steps, towards 0.12 eV/Å. Atoms tagged 0 stayed where the potentials put them, and those tagged 2 moved as one body. The undoped stacks' and crystalline oxides' values were calculated beforehand in the DFT code, with the same PAW files. A threshold shift is the vacuum step of a blank, which is the same stack with a layer of HfO₂, less this stack's. The blank's layer has as many cations as this one. What HSE06 adds to the blank is taken from a blank with eight. No cell was tested for whether bonds still join the silica to the hafnia.", "check_against_measurements": "At this dose the method failed its check. With La, Al and Y, mean shifts from the blank were 0.37 V off, where predicting no shift gives 0.29, though the three came out in the measured order. From the stack with no layer, which wasn't the check's zero, they were 0.20 V off. The measured values were interpolated or scaled from other doses, and the other elements and quantities are unchecked at this one. No measured shift was compared for Ba. No measured shift was compared for Tl.", "limits": "There is no silicon channel, gate metal or fixed charge, and the layer was put at the interface by hand. The potentials have no explicit long-range electrostatics. PET-MAD's energies favour large dipoles more than r²SCAN's do, so it probably exaggerates differences between layers. The slab's free faces can set its gap. The melt's height is fixed by an assumed volume for each oxide, which the added thickness mostly repeats.", "note": "This is one small glass. Its step scatters from glass to glass by 0.6 to 1.2 V, depending on the layer, so only the mean of many is a prediction. A state's shares are as the DFT code divides it among the atoms, and another division would give other shares.", "zero_of_the_shifts": "The blank only adds HfO₂ to HfO₂, which should shift nothing, yet its vacuum step lies 0.41 ± 0.05 V from that of the stack with no layer, for an unknown cause. So the zero of these shifts is unsure by about that much, and those from the blank were mostly more negative than the measured ones.", "threshold_shift_of_all_cells_V": {"mean": -1.543, "standard_error": 0.081, "cells": 124, "mean_from_the_stack_with_no_layer": -1.138}, "r2SCAN": {"vacuum_step_hafnia_less_silica_eV": 0.489, "slab_gap_eV": 2.829, "highest_filled_state_shares": {"O": 0.73, "Si": 0.0, "Hf": 0.04, "Tl": 0.22, "Ba": 0.01}, "lowest_empty_state_shares": {"O": 0.35, "Si": 0.06, "Hf": 0.01, "Tl": 0.48, "Ba": 0.09}, "threshold_shift_V": -3.036, "largest_force_left_eV_per_angstrom": 0.107, "dopants": {"Ba": {"effective_coordination_number": 5.21, "oxygen_bond_angstrom": 2.675, "share_of_its_oxygens_on_Si": 0.46, "share_of_its_oxygens_on_Hf": 0.54}, "Tl": {"effective_coordination_number": 2.57, "oxygen_bond_angstrom": 2.518, "share_of_its_oxygens_on_Si": 0.44, "share_of_its_oxygens_on_Hf": 0.56}}, "Si_O_Si_bridges": 44, "oxygens_on_one_Si": 8, "O_O_bonds": 0}, "structure_from_the_learned_potentials": {"cell_angstrom": [10.5, 10.5, 31.0], "elements": "O O Si O O O O Si Si O O Si O O O Si O O Si Si Si O O Si O O O Si O O Si Si O O O O O Si Si O O O Si Si O O Si O O Si O O O O O O O O O Si O Si Si O O O O Si Si O O Si Hf O O O Hf Hf O O O Hf O Hf O Hf Hf O O Hf Hf O O O O Hf O O O O Hf Hf O Hf Hf O O O O O O O O O Hf Hf Hf Hf O O O O O Hf O O Hf O O O O Hf O O O Hf Hf O O O Hf O O O Tl Tl Ba O Ba Ba O O Tl O O Ba O Ba Tl Tl O Tl O O Ba", "tags": "100010111010110001101101111100110011101101010001000101011110010100001000112212121111212222222122211212122112112211121222122111111112122211221221111111111111111111111", "positions_angstrom": [[9.238, 3.02, 10.055], [0.514, 7.755, 8.158], [7.578, 5.099, 6.197], [5.448, 2.96, 7.551], [7.694, 0.602, 10.61], [6.96, 9.418, 5.98], [0.054, 0.777, 14.015], [8.401, 4.328, 12.837], [3.431, 0.09, 9.651], [1.35, 4.02, 5.613], [3.062, 5.473, 21.978], [0.034, 3.964, 6.597], [10.094, 0.928, 11.446], [5.374, 8.954, 14.206], [3.249, 5.728, 5.843], [6.077, 6.374, 8.451], [7.47, 6.648, 5.623], [10.036, 5.749, 10.017], [9.116, 1.386, 10.248], [3.808, 7.034, 6.607], [6.036, 2.834, 11.964], [7.633, 2.952, 12.344], [5.039, 7.69, 5.778], [10.074, 10.383, 12.738], [1.277, 3.762, 10.371], [5.624, 7.068, 12.39], [5.221, 2.089, 13.098], [6.198, 5.821, 11.59], [6.71, 7.757, 7.884], [0.316, 5.029, 7.789], [6.236, 0.699, 9.86], [2.387, 9.706, 12.41], [4.504, 6.445, 7.981], [2.979, 3.756, 7.684], [8.209, 4.542, 14.398], [2.699, 0.201, 11.116], [9.936, 4.252, 12.242], [4.164, 3.02, 8.508], [10.223, 4.203, 10.627], [0.798, 9.313, 12.347], [4.05, 3.232, 5.36], [2.071, 6.081, 9.408], [5.555, 2.891, 5.945], [1.454, 0.685, 14.912], [9.461, 0.794, 8.791], [3.743, 1.508, 8.917], [9.966, 0.881, 7.261], [2.549, 0.108, 13.742], [0.534, 10.145, 6.949], [2.902, 4.169, 6.093], [2.411, 9.718, 8.688], [6.15, 6.183, 10.024], [6.595, 4.036, 5.433], [5.516, 4.401, 11.97], [0.008, 2.388, 6.985], [4.98, 10.152, 10.09], [8.7, 9.66, 13.013], [2.786, 5.216, 11.881], [1.342, 10.248, 16.183], [0.559, 6.25, 8.799], [9.084, 4.483, 6.031], [4.58, 7.824, 13.449], [1.488, 8.949, 7.603], [3.915, 3.979, 9.846], [8.576, 0.774, 6.451], [6.12, 1.372, 5.77], [6.996, 5.216, 7.732], [7.029, 0.372, 6.706], [2.59, 4.843, 10.354], [2.605, 8.134, 6.717], [6.599, 0.377, 8.33], [6.583, 7.89, 6.259], [4.384, 0.481, 21.443], [3.261, 9.061, 21.981], [6.579, 5.501, 25.632], [1.66, 0.253, 23.826], [6.937, 3.511, 21.028], [2.771, 9.0, 24.108], [5.878, 0.121, 17.234], [9.437, 3.752, 23.627], [3.182, 0.235, 19.873], [3.796, 3.65, 21.418], [4.966, 2.972, 16.892], [9.774, 4.017, 21.574], [4.137, 2.003, 25.596], [4.984, 4.208, 18.403], [0.184, 0.25, 25.213], [4.19, 0.254, 23.632], [9.385, 2.003, 25.587], [2.774, 2.003, 24.117], [8.021, 5.5, 24.104], [9.384, 5.506, 25.583], [6.58, 8.996, 25.632], [6.645, 5.278, 17.689], [1.328, 2.001, 25.64], [5.436, 0.248, 25.217], [4.187, 3.75, 23.632], [3.082, 7.652, 19.814], [0.475, 0.118, 19.699], [6.906, 3.749, 23.825], [1.852, 9.266, 20.373], [5.434, 7.248, 25.21], [8.717, 4.213, 19.808], [5.435, 3.749, 25.218], [8.023, 2.0, 24.11], [8.016, 5.017, 22.068], [0.489, 9.287, 21.9], [1.657, 3.751, 23.826], [5.851, 7.587, 21.04], [5.883, 10.335, 20.257], [9.434, 7.25, 23.621], [6.907, 0.25, 23.822], [5.38, 4.781, 20.595], [7.448, 8.001, 18.382], [7.09, 0.992, 18.45], [0.182, 3.751, 25.215], [8.193, 6.008, 18.661], [2.771, 5.503, 24.11], [1.327, 5.504, 25.634], [9.439, 0.255, 23.625], [8.476, 7.024, 20.418], [4.185, 7.248, 23.626], [6.58, 1.997, 25.636], [7.209, 8.75, 20.269], [5.377, 2.295, 21.584], [0.145, 2.22, 21.289], [9.654, 0.401, 21.36], [3.289, 3.514, 19.499], [2.915, 1.93, 22.023], [8.464, 1.161, 17.055], [8.409, 10.495, 19.718], [0.182, 7.25, 25.207], [8.389, 9.104, 21.945], [1.654, 7.251, 23.815], [4.137, 8.999, 25.582], [8.021, 9.0, 24.102], [4.061, 7.183, 21.46], [3.904, 6.676, 14.346], [6.905, 7.25, 23.815], [1.329, 8.998, 25.632], [10.014, 7.471, 21.512], [9.386, 9.002, 25.578], [4.135, 5.504, 25.588], [6.528, 2.753, 19.183], [0.916, 2.289, 19.08], [9.731, 3.079, 16.283], [5.358, 4.715, 15.201], [3.883, 5.542, 17.499], [2.663, 2.679, 12.735], [6.79, 0.376, 14.76], [8.182, 2.086, 21.927], [0.462, 7.9, 19.715], [4.969, 7.866, 17.359], [3.339, 8.42, 12.451], [5.827, 2.187, 10.442], [9.86, 9.358, 17.673], [0.356, 5.634, 21.423], [1.636, 5.778, 18.686], [8.292, 8.32, 11.023], [1.652, 6.429, 13.642], [7.766, 5.61, 11.999], [8.758, 6.795, 15.248], [2.004, 2.162, 15.175], [9.674, 6.18, 17.428], [3.542, 0.975, 17.357]]}, "structure_after_r2SCAN": {"cell_angstrom": [10.5, 10.5, 31.0], "elements": "O O Si O O O O Si Si O O Si O O O Si O O Si Si Si O O Si O O O Si O O Si Si O O O O O Si Si O O O Si Si O O Si O O Si O O O O O O O O O Si O Si Si O O O O Si Si O O Si Hf O O O Hf Hf O O O Hf O Hf O Hf Hf O O Hf Hf O O O O Hf O O O O Hf Hf O Hf Hf O O O O O O O O O Hf Hf Hf Hf O O O O O Hf O O Hf O O O O Hf O O O Hf Hf O O O Hf O O O Tl Tl Ba O Ba Ba O O Tl O O Ba O Ba Tl Tl O Tl O O Ba", "tags": "100010111010110001101101111100110011101101010001000101011110010100001000112212121111212222222122211212122112112211121222122111111112122211221221111111111111111111111", "positions_angstrom": [[9.29, 3.017, 10.036], [0.514, 7.755, 8.158], [7.578, 5.099, 6.197], [5.448, 2.96, 7.551], [7.71, 0.603, 10.611], [6.96, 9.418, 5.98], [0.14, 0.826, 14.039], [8.454, 4.34, 12.824], [3.438, 0.099, 9.65], [1.35, 4.02, 5.613], [3.595, 5.465, 21.825], [0.034, 3.964, 6.597], [10.118, 0.928, 11.448], [5.506, 9.001, 14.128], [3.249, 5.728, 5.843], [6.077, 6.374, 8.451], [7.47, 6.648, 5.623], [10.055, 5.746, 10.012], [9.139, 1.387, 10.26], [3.808, 7.034, 6.607], [6.107, 2.81, 11.934], [7.695, 2.964, 12.308], [5.039, 7.69, 5.778], [10.154, 10.427, 12.775], [1.322, 3.789, 10.36], [5.617, 7.036, 12.386], [5.317, 1.973, 13.003], [6.191, 5.793, 11.587], [6.71, 7.757, 7.884], [0.316, 5.029, 7.789], [6.253, 0.711, 9.86], [2.455, 9.809, 12.404], [4.504, 6.445, 7.981], [2.979, 3.756, 7.684], [8.326, 4.553, 14.38], [2.695, 0.267, 11.081], [9.98, 4.274, 12.222], [4.164, 3.02, 8.508], [10.266, 4.202, 10.621], [0.88, 9.365, 12.391], [4.05, 3.232, 5.36], [2.088, 6.09, 9.353], [5.555, 2.891, 5.945], [1.57, 0.796, 14.891], [9.461, 0.794, 8.791], [3.743, 1.508, 8.917], [9.966, 0.881, 7.261], [2.643, 0.267, 13.685], [0.534, 10.145, 6.949], [2.902, 4.169, 6.093], [2.411, 9.718, 8.688], [6.133, 6.149, 10.016], [6.595, 4.036, 5.433], [5.527, 4.36, 11.973], [0.008, 2.388, 6.985], [4.99, 10.17, 10.087], [8.786, 9.697, 13.067], [2.837, 5.317, 11.826], [1.622, 10.317, 16.129], [0.559, 6.25, 8.799], [9.084, 4.483, 6.031], [4.625, 7.908, 13.423], [1.488, 8.949, 7.603], [3.937, 3.996, 9.826], [8.576, 0.774, 6.451], [6.12, 1.372, 5.77], [6.996, 5.216, 7.732], [7.029, 0.372, 6.706], [2.617, 4.876, 10.326], [2.605, 8.134, 6.717], [6.599, 0.377, 8.33], [6.583, 7.89, 6.259], [4.872, 0.473, 21.323], [3.768, 9.068, 21.838], [7.11, 5.494, 25.498], [2.191, 0.246, 23.692], [7.459, 3.481, 20.864], [3.302, 8.993, 23.974], [6.075, 0.128, 17.211], [9.968, 3.745, 23.493], [3.713, 0.236, 19.722], [4.33, 3.636, 21.279], [5.378, 3.045, 16.64], [10.279, 4.009, 21.451], [4.668, 1.996, 25.462], [5.47, 4.169, 18.259], [0.716, 0.243, 25.079], [4.721, 0.247, 23.498], [9.917, 1.996, 25.453], [3.305, 1.996, 23.983], [8.552, 5.494, 23.97], [9.915, 5.499, 25.449], [7.112, 8.989, 25.498], [7.141, 5.252, 17.564], [1.859, 1.994, 25.506], [5.967, 0.24, 25.083], [4.719, 3.743, 23.499], [3.627, 7.676, 19.661], [0.972, 0.13, 19.547], [7.438, 3.742, 23.691], [2.364, 9.288, 20.22], [5.965, 7.241, 25.076], [9.214, 4.202, 19.65], [5.966, 3.742, 25.084], [8.554, 1.993, 23.976], [8.521, 4.994, 21.915], [1.024, 9.292, 21.763], [2.188, 3.744, 23.692], [6.375, 7.534, 20.99], [6.385, 10.286, 20.148], [9.966, 7.243, 23.487], [7.438, 0.242, 23.688], [5.906, 4.74, 20.41], [7.837, 7.989, 18.305], [7.404, 0.848, 18.426], [0.713, 3.744, 25.081], [8.659, 6.004, 18.557], [3.302, 5.496, 23.976], [1.858, 5.496, 25.5], [9.97, 0.248, 23.491], [9.032, 7.036, 20.281], [4.716, 7.241, 23.492], [7.111, 1.99, 25.502], [7.722, 8.698, 20.218], [5.901, 2.27, 21.427], [0.654, 2.219, 21.17], [10.156, 0.393, 21.237], [3.806, 3.45, 19.35], [3.442, 1.925, 21.878], [8.714, 0.945, 16.942], [8.893, 10.446, 19.626], [0.713, 7.243, 25.073], [8.932, 9.075, 21.841], [2.185, 7.244, 23.681], [4.668, 8.992, 25.448], [8.552, 8.993, 23.968], [4.56, 7.19, 21.338], [3.884, 6.81, 14.333], [7.436, 7.243, 23.681], [1.86, 8.991, 25.498], [10.557, 7.475, 21.403], [9.917, 8.994, 25.444], [4.666, 5.496, 25.454], [7.02, 2.689, 19.003], [1.274, 2.335, 18.94], [9.683, 3.097, 16.425], [5.67, 5.085, 15.217], [4.365, 5.538, 17.416], [2.881, 2.844, 12.834], [6.928, 0.459, 14.788], [8.703, 2.071, 21.775], [0.997, 7.897, 19.591], [5.317, 8.053, 17.474], [3.427, 8.541, 12.407], [5.888, 2.228, 10.377], [10.255, 9.3, 17.596], [0.87, 5.619, 21.283], [2.123, 5.78, 18.601], [8.238, 8.324, 11.21], [1.69, 6.53, 13.605], [7.763, 5.591, 11.984], [9.077, 6.792, 15.212], [2.06, 2.296, 15.148], [10.123, 6.276, 17.329], [3.812, 1.145, 17.236]]}, "run_times": ["melt and quench of 2 cells with the learned potential PET-MAD, 64 runs (165 atoms): 3,746 to 5,618 s each on 4 vCPUs (AMD EPYC).", "r²SCAN relaxation, 124 runs (165 atoms): 135 to 843 s each on 16 vCPUs (AMD EPYC, Intel Xeon).", "HSE06 single point, 4 runs (165 atoms): 507 to 550 s each on 16 vCPUs (AMD EPYC)."]}